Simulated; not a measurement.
{"formula": "Sc5ZrN6", "space_group": "C2/m", "property": "relaxed structure and formation energy", "method": {"name": "r²SCAN", "program": "dft", "known_error": "On compounds other than oxides and halides in our tests, it missed measured formation enthalpies by 0.06 eV per atom and volumes by 1.6% on average. Its competing phases and elements may have used one too. Put on one zero, their energies agreed within 0.13 meV per atom in nine of ten, but about one magnetic run in fifty ended in another state."}, "notes": ["A learned potential took the relaxation's first steps, and DFT finished it. No distortion of lower symmetry was looked for, except any that an order of spins or orbitals brings, so the crystal may be unstable against one.", "The hull is built from a list of measured and predicted phases of these elements, in the same method. Most of those were relaxed by a learned potential and then loosely by DFT, which in a few left the potential's cell as it was.", "In our tests the cohesive energies of 22 transition metals missed by 0.4 eV per atom on average, and a compound carries its elements' errors in proportion.", "The states at the Fermi level are averaged over about 0.1 eV.", "A label such as Sc1 counts that element's sites, in the structure's order.", "The formation energy is relative to hcp Sc (ferromagnetic in r²SCAN, unlike the real metal; the moments lower it by about 40 meV per atom), ω-Zr (lower in r²SCAN than its usual form) and N₂ molecules.", "Our list of phases has no other structure of this formula, so none was compared."], "values": {"formation_energy_eV_per_atom": -2.178, "energy_above_hull_meV_per_atom": 0, "cohesive_energy_eV_per_atom": 6.73, "band_gap_eV": 0.0, "states_at_fermi_level_per_eV_per_atom": 0.13, "unenhanced_sommerfeld_coefficient_mJ_per_K2_per_mol_of_atoms": 0.3, "density_g_per_cm3": 4.83, "volume_Å3_per_atom": 11.47, "magnetic_order": "none", "dimensions_of_bonding": 3, "is_polar": false, "nearest_neighbours_Å": {"Zr–N": 2.24, "Sc–N": 2.25}, "neighbours": {"Sc1": "6 N (4 at 2.25 and 2 at 2.27 Å), 10 Sc (2 at 3.18 and 8 at 3.19 Å) and 2 Zr at 3.19 Å [ScN₆ octahedron]", "Sc2": "6 N (2 at 2.25 and 4 at 2.26 Å), 10 Sc (5 at 3.18, 4 at 3.19 and 1 at 3.21 Å) and 2 Zr at 3.19 Å [ScN₆ octahedron]", "Sc3": "6 N (2 at 2.25 and 4 at 2.26 Å), 9 Sc (3 at 3.18 and 6 at 3.19 Å) and 3 Zr at 3.19 Å [ScN₆ octahedron]", "Zr": "6 N at 2.24 Å and 12 Sc at 3.19 Å [ZrN₆ octahedron]", "N1": "1 Zr at 2.24 Å and 5 Sc (2 at 2.25, 2 at 2.26 and 1 at 2.27 Å)", "N2": "1 Zr at 2.24 Å and 5 Sc (2 at 2.25 and 3 at 2.26 Å)"}, "lowest_mixture_of_other_formulas": [{"formula": "Sc4ZrN5", "space_group": "Immm", "share_of_atoms": 0.833, "formation_energy_eV_per_atom": -2.168, "structure_is_from": "Alexandria"}, {"formula": "ScN", "space_group": "Fm-3m", "share_of_atoms": 0.167, "formation_energy_eV_per_atom": -2.18, "structure_is_from": "the Materials Project"}], "energy_above_that_mixture_meV_per_atom": -8}, "structure": {"cell": {"a": 5.524, "b": 9.567, "c": 5.524, "beta": 109.47}, "sites": [["Sc", "2a", 0, 0, 0], ["Sc", "4g", 0, 0.3322, 0], ["Sc", "4h", 0, 0.1664, 0.5], ["Zr", "2d", 0, 0.5, 0.5], ["N", "4i", 0.2515, 0, 0.7485], ["N", "8j", 0.2487, 0.3343, 0.7491]], "relaxed_in": "r²SCAN", "before_relaxation": {"source": "a calculated one from the Alexandria database", "space_group": "C2/m", "cell": {"a": 5.552, "b": 9.61, "c": 5.553, "beta": 109.46}, "sites": [["Sc", "2a", 0, 0, 0], ["Sc", "4g", 0, 0.3322, 0], ["Sc", "4h", 0, 0.1663, 0.5], ["Zr", "2d", 0, 0.5, 0.5], ["N", "4i", 0.2508, 0, 0.7491], ["N", "8j", 0.2494, 0.3339, 0.7496]]}}, "notes_on_the_results": {"notes": ["The relaxed crystal is itself among the listed phases, one from Alexandria.", "No lower state came from starting with parallel spins."]}, "run_times": {"relaxation_and_ground_state": ["The learned potential PET-MAD, first guess at the structure, which DFT may not use (12 atoms): 12 s on 4 vCPUs (Intel Xeon).", "r²SCAN single point, 5 runs (12 atoms): from 7 s (294 k-points, light settings) to 26 s (9×9×9 k-mesh) on 4 vCPUs, summing to 79 s.", "r²SCAN relaxation (12 atoms, 288 k-points, 5 steps): 13 s on 16 vCPUs (Intel Xeon).", "r²SCAN single point with band energies (12 atoms, 288 k-points, bands at 476 k-points): 40 s on 4 vCPUs (Intel Xeon 6975P-C).", "Together these used 12 vCPU-minutes."]}}